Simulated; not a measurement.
{"formula": "EuIrGe3", "space_group": "I4mm", "property": "the elastic constants, and the bulk, shear and Young's moduli, in a hybrid", "method": {"name": "small strains in a hybrid, starting from the crystal as relaxed in HSEsol", "program": "dft", "run_in": "HSEsol", "in_general": "The crystal is strained slightly along each independent direction, in the hybrid that relaxed it and its own magnetic order. Each cell's atoms are relaxed on a coarse k-mesh, and r²SCAN's change of stress on a fine one corrects for that, except in a magnetic or correlated insulator, or where a strain nearly closes r²SCAN's gap. The moduli are Hill's means at 0 K. The DFT code relaxes the crystal and each strained cell's atoms, and gives the stresses. Our own scripts combine them and fit the constants.", "caveats": ["Those differ slightly, which adds to the error of any difference between the runs, and can by itself fail a check."]}, "values": {"bulk_modulus_in_GPa": 107, "shear_modulus_in_GPa": 54, "Young's_modulus_in_GPa": 139}, "structure": {"cell": {"a": 4.401, "c": 9.948}, "sites": [["Eu", "2a", 0, 0, 0], ["Ir", "2a", 0, 0, 0.3475], ["Ge", "2a", 0, 0, 0.5851], ["Ge", "4b", 0, 0.5, 0.244]], "relaxed_in": "HSEsol", "starting_structure": "a calculated one from the Materials Project"}, "notes_on_the_results": {"notes": ["The DFT code strained the relaxed crystal in HSEsol. Its largest moment is 6.88 μB. Its stresses are corrected for a coarse k-mesh by runs of r²SCAN. r²SCAN has next to no gap there, so a second coarse mesh checks that correction.", "Elastic constants in GPa (atoms relaxed under strains of about 2%, x along a and y in the plane of a and b, averaged over magnetic domains): C₁₁ = 191, C₁₂ = 46.6, C₁₃ = 76.5, C₃₃ = 189, C₄₄ = 49.0, C₆₆ = 51.8.", "A polycrystal, by Hill's mean: bulk modulus 107 GPa, shear modulus 54.1 GPa, Young's modulus 139 GPa, Poisson's ratio 0.28.", "With 50 k-points on the coarse mesh in place of 30, the bulk and shear moduli are 107 and 51.2 GPa, and single strains' stiffnesses move by up to 10%.", "Held at HSEsol's lattice and not its own, and with its atoms relaxed, r²SCAN gives a bulk modulus of 113 GPa and a shear modulus of 50.4 GPa."], "on_the_method": {"caveats": ["The DFT code strained the relaxed crystal in HSEsol. Its largest moment is 6.88 μB. Its stresses are corrected for a coarse k-mesh by runs of r²SCAN.", "With 50 k-points on the coarse mesh in place of 30, the bulk and shear moduli are 107 and 51.2 GPa, and single strains' stiffnesses move by up to 10%."]}}, "run_times": {"this_calculation": ["r²SCAN relaxation in a fixed cell for the elastic constants, 9 runs (10 atoms, 11×11×11 k-mesh, spin-polarised): from 7.7 min (4 steps) to 35 min (5 steps) on 16 vCPUs, summing to 2.4 h.", "HSEsol relaxation in a fixed cell for the elastic constants, 9 runs (10 atoms, 30 k-points, spin-polarised): from 9.1 min to 21 min (both of those: 5 steps) on 16 vCPUs, summing to 2.3 h.", "r²SCAN single point for the elastic constants, 17 runs (10 atoms, spin-polarised): from 16 s (30 k-points) to 43 s (50 k-points) on 4 vCPUs (Intel Xeon), summing to 9.1 min.", "r²SCAN single point for the elastic constants, 9 runs (10 atoms, 11×11×11 k-mesh, spin-polarised): 2.4 to 7.5 min each on 16 vCPUs, summing to 43 min.", "HSEsol single point for the elastic constants, 8 runs (10 atoms, 50 k-points, spin-polarised): 2.5 to 6.5 min each on 16 vCPUs, summing to 34 min.", "Together these used 97 vCPU-hours."]}}